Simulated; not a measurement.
{"material": "amorphous SiO₂/largely crystalline HfO₂ with an oxide layer of 75% Sc and 25% Sm", "family": "dipole layers between amorphous silica and largely crystalline hafnia", "design": {"dopant": "Sm", "codopant": "Sc", "share": 75}, "added_cations_1e14_per_cm2": {"Sc": 5.44, "Sm": 1.81}, "method": "Learned potentials made this structure. NEP89 quenched the two films, and PET-MAD relaxed them, and then, with every mass set to 25 u, melted the middle of the stack at 5000 K, held it at 3200 K for 4.5 ps, cooled it to 1400 K in 9 ps and then to 100 K, and relaxed it. r²SCAN in our DFT code at 500 eV (PAW, Γ point, dipole correction) then relaxed it for up to 12 steps, towards 0.12 eV/Å. Atoms tagged 0 stayed where the potentials put them, and those tagged 2 moved as one body. The undoped stacks' and crystalline oxides' values were calculated beforehand in our DFT code, with the same PAW files. A threshold shift is the vacuum step of a blank, which is the same stack with a layer of HfO₂, less this stack's. The learned potential is poor for open 4f shells, so it melted Y in place of Sm, and only the DFT relaxation tells the two apart. There Sm is trivalent, with its 4f electrons held in the core, so their levels are left out of the gap.", "check_against_measurements": "This method missed its check: for six elements, differences between mean shifts were 0.32 V off, where 0.25 was allowed and predicting no change gives 0.44. That supports a large change's direction, and not its size. The other quantities are unchecked. Measured with Sc alone, in other stacks: −0.05 V for a whole film of its oxide, with fixed charge taken out (Adachi et al., ECS Transactions 11(4), 157, 2007). No measured shift was compared for Sm.", "limits": "There is no silicon channel, gate metal or fixed charge, and the layer was put at the interface by hand. The potentials have no explicit long-range electrostatics. PET-MAD's energies favour large dipoles more than r²SCAN's do, so it probably exaggerates differences between layers. The slab's free faces can set its gap. The melt's height is fixed by an assumed volume for each oxide, which the added thickness mostly repeats.", "note": "This is one small glass. Its step scatters from glass to glass by 0.6 to 1.2 V, depending on the layer, so only the mean of many is a prediction. A state's shares are as our DFT code divides it among the atoms, and another division would give other shares.", "caution": "Some of these results are doubtful; see the notes after them.", "zero_of_the_shifts": "The blank only adds HfO₂ to HfO₂, which should shift nothing, yet its vacuum step lies 0.26 ± 0.05 V from that of the stack with no layer, for an unknown cause. So the zero of these shifts is unsure by about that much, and those from the blank were mostly more negative than the measured ones. This layer's mean shift is negative from the blank and positive from the stack with no layer, so the calculation doesn't show which way it moves a threshold.", "threshold_shift_of_all_cells_V": {"mean": -0.193, "standard_error": 0.064, "cells": 128, "mean_from_the_stack_with_no_layer": 0.072}, "r2SCAN": {"vacuum_step_hafnia_less_silica_eV": -0.02, "slab_gap_eV": 4.014, "highest_filled_state_shares": {"Si": 0.0, "O": 0.95, "Hf": 0.05, "Sm": 0.0, "Sc": 0.0}, "lowest_empty_state_shares": {"Si": 0.24, "O": 0.64, "Hf": 0.03, "Sm": 0.02, "Sc": 0.08}, "threshold_shift_V": -0.941, "largest_force_left_eV_per_angstrom": 0.218, "dopants": {"Sc": {"effective_coordination_number": 4.96, "oxygen_bond_angstrom": 2.055, "share_of_its_oxygens_on_Si": 0.17, "share_of_its_oxygens_on_Hf": 0.79}, "Sm": {"effective_coordination_number": 5.05, "oxygen_bond_angstrom": 2.313, "share_of_its_oxygens_on_Si": 0.0, "share_of_its_oxygens_on_Hf": 1.0}}, "Si_O_Si_bridges": 46, "oxygens_on_one_Si": 4, "O_O_bonds": 0}, "structure_from_the_learned_potentials": {"cell_angstrom": [10.5, 10.5, 28.0], "elements": "Si O Si O O Si Si O Si O O O O Si O Si O O O O Si O Si O O Si Si Si O O O O Si O O Si O O O Si O O O Si O Si O O O O O O O Si Si O O O O O O O Si Si Si O Si O O Si O O Hf Hf Hf Hf Hf O O O Hf Hf O Hf Hf O O O O O O Hf O O O O O O Hf Hf O Hf O O O O O O Hf O O O Hf O Hf O Hf Hf O O O O O Hf O Hf O O O O O Hf Hf O Hf Hf O O O O O O O O O O O Sm O Sc Sc O Sc O Sm O Sc O O O Sc O O Sc", "tags": "11110010100100000000010111100001010100101010001010110011000111111111001122212222211122112112121211111212111212122212112122121212122112212111212211111111111111111111", "positions_angstrom": [[7.117, 4.782, 8.849], [5.216, 2.336, 11.584], [1.363, 0.818, 11.917], [9.341, 10.243, 12.166], [0.617, 8.298, 5.536], [5.634, 7.336, 8.216], [5.552, 3.932, 11.245], [6.863, 6.361, 8.666], [9.247, 8.763, 11.33], [8.092, 10.269, 7.612], [0.619, 5.64, 5.671], [4.905, 8.064, 9.442], [3.835, 1.949, 5.045], [0.667, 4.243, 6.502], [4.625, 6.351, 7.39], [8.202, 0.136, 6.018], [4.425, 3.103, 7.287], [7.179, 9.641, 5.206], [0.771, 4.534, 8.1], [8.822, 2.155, 8.246], [4.677, 1.736, 8.125], [5.847, 4.111, 9.646], [8.435, 2.931, 6.879], [2.325, 9.001, 9.577], [6.988, 4.229, 11.976], [3.077, 5.964, 11.231], [4.15, 1.253, 10.95], [1.352, 7.004, 6.132], [7.817, 1.752, 5.895], [5.42, 7.312, 5.044], [9.778, 3.491, 6.179], [10.079, 9.001, 9.92], [3.579, 0.453, 5.688], [9.033, 2.585, 11.376], [2.006, 3.444, 6.069], [3.728, 8.731, 10.319], [9.753, 10.49, 5.537], [1.272, 7.04, 7.765], [3.578, 7.529, 11.452], [5.799, 8.831, 5.61], [4.401, 10.13, 10.896], [2.869, 7.014, 5.583], [1.626, 9.872, 12.572], [7.788, 0.97, 8.66], [6.238, 1.427, 8.449], [0.658, 9.84, 6.033], [8.401, 4.604, 9.813], [2.009, 0.063, 5.479], [0.151, 6.233, 10.016], [0.725, 9.852, 7.642], [7.877, 0.626, 10.249], [7.73, 8.285, 11.335], [3.978, 0.544, 7.266], [3.627, 3.347, 5.891], [0.153, 6.188, 11.626], [1.014, 0.616, 10.292], [5.976, 8.555, 7.203], [4.214, 4.76, 5.292], [7.401, 4.099, 7.402], [1.687, 5.81, 12.104], [10.164, 7.638, 12.19], [3.824, 1.804, 9.487], [8.515, 4.108, 11.352], [1.235, 5.875, 8.883], [8.422, 1.11, 11.738], [4.262, 4.895, 11.603], [0.885, 9.769, 9.305], [9.581, 5.068, 12.132], [4.566, 9.791, 5.128], [4.319, 6.324, 5.788], [0.629, 1.88, 12.875], [2.66, 5.729, 9.669], [6.881, 4.228, 21.424], [9.468, 2.475, 22.523], [4.218, 9.478, 22.515], [5.549, 5.439, 15.182], [9.471, 9.475, 22.52], [8.322, 0.729, 22.948], [5.472, 5.976, 20.94], [2.75, 5.977, 21.135], [1.634, 4.228, 21.427], [2.826, 7.691, 16.972], [0.919, 4.232, 19.042], [2.58, 0.543, 17.187], [9.468, 5.974, 22.522], [5.512, 4.231, 22.899], [8.932, 2.818, 17.832], [9.092, 5.755, 17.499], [0.262, 7.73, 22.889], [3.804, 6.0, 16.172], [6.634, 4.062, 19.21], [1.635, 7.729, 21.419], [7.423, 0.653, 15.636], [8.32, 4.228, 22.951], [9.451, 7.922, 18.714], [0.261, 4.224, 22.896], [7.067, 9.098, 14.055], [1.538, 0.768, 19.218], [0.117, 6.216, 18.875], [2.647, 9.385, 14.239], [2.318, 0.78, 15.038], [6.884, 7.723, 21.42], [9.911, 0.93, 15.361], [2.748, 2.48, 21.139], [6.684, 0.753, 19.249], [6.429, 2.483, 17.162], [9.525, 0.469, 18.526], [0.223, 2.47, 20.941], [5.256, 2.478, 18.823], [8.002, 5.974, 21.129], [6.812, 7.906, 19.283], [5.469, 2.486, 20.939], [6.885, 0.728, 21.421], [2.747, 9.479, 21.127], [0.63, 2.394, 14.875], [5.511, 0.73, 22.888], [0.17, 2.279, 18.769], [5.41, 9.331, 18.851], [8.322, 7.721, 22.948], [6.593, 6.182, 16.877], [7.997, 2.48, 21.134], [3.071, 7.732, 22.946], [0.074, 4.288, 15.289], [4.218, 2.48, 22.525], [4.043, 8.036, 18.453], [1.632, 0.728, 21.421], [1.443, 7.666, 19.338], [3.071, 0.726, 22.946], [1.734, 7.791, 14.982], [0.22, 9.479, 20.935], [5.512, 7.728, 22.892], [7.848, 0.988, 17.575], [7.591, 4.346, 17.439], [3.071, 4.231, 22.956], [4.22, 5.979, 22.525], [7.849, 7.663, 17.49], [5.47, 9.474, 20.932], [4.279, 0.591, 18.285], [9.011, 8.213, 15.827], [1.269, 2.208, 17.042], [0.227, 5.973, 20.942], [1.527, 9.394, 17.288], [0.262, 0.723, 22.895], [7.994, 9.475, 21.138], [3.774, 9.38, 16.115], [4.487, 9.158, 13.589], [3.731, 3.334, 18.078], [2.323, 4.322, 16.866], [2.487, 3.387, 14.922], [6.105, 8.187, 12.683], [5.673, 9.894, 15.252], [1.242, 6.298, 17.153], [3.706, 2.335, 13.925], [7.284, 4.2, 15.436], [10.394, 6.469, 15.413], [5.043, 1.199, 14.763], [6.686, 2.375, 14.671], [6.67, 9.406, 17.204], [5.114, 3.722, 14.181], [7.584, 1.329, 13.078], [0.3, 9.421, 18.898], [5.873, 6.563, 13.696], [2.912, 1.531, 11.962], [8.77, 10.044, 14.576]]}, "structure_after_r2SCAN": {"cell_angstrom": [10.5, 10.5, 28.0], "elements": "Si O Si O O Si Si O Si O O O O Si O Si O O O O Si O Si O O Si Si Si O O O O Si O O Si O O O Si O O O Si O Si O O O O O O O Si Si O O O O O O O Si Si Si O Si O O Si O O Hf Hf Hf Hf Hf O O O Hf Hf O Hf Hf O O O O O O Hf O O O O O O Hf Hf O Hf O O O O O O Hf O O O Hf O Hf O Hf Hf O O O O O Hf O Hf O O O O O Hf Hf O Hf Hf O O O O O O O O O O O Sm O Sc Sc O Sc O Sm O Sc O O O Sc O O Sc", "tags": "11110010100100000000010111100001010100101010001010110011000111111111001122212222211122112112121211111212111212122212112122121212122112212111212211111111111111111111", "positions_angstrom": [[7.098, 4.774, 8.858], [5.096, 2.346, 11.562], [1.456, 0.528, 11.94], [9.294, 10.135, 12.081], [0.617, 8.298, 5.536], [5.634, 7.336, 8.216], [5.496, 3.923, 11.224], [6.863, 6.361, 8.666], [9.257, 8.71, 11.174], [8.092, 10.269, 7.612], [0.619, 5.64, 5.671], [4.92, 7.986, 9.488], [3.835, 1.949, 5.045], [0.667, 4.243, 6.502], [4.625, 6.351, 7.39], [8.202, 0.136, 6.018], [4.425, 3.103, 7.287], [7.179, 9.641, 5.206], [0.771, 4.534, 8.1], [8.822, 2.155, 8.246], [4.677, 1.736, 8.125], [5.793, 4.132, 9.628], [8.435, 2.931, 6.879], [2.358, 8.881, 9.481], [6.941, 4.134, 11.945], [3.025, 5.944, 11.269], [4.073, 1.246, 10.878], [1.352, 7.004, 6.132], [7.817, 1.752, 5.895], [5.42, 7.312, 5.044], [9.778, 3.491, 6.179], [10.133, 8.923, 9.818], [3.579, 0.453, 5.688], [9.024, 2.494, 11.482], [2.006, 3.444, 6.069], [3.723, 8.689, 10.314], [9.753, 10.49, 5.537], [1.272, 7.04, 7.765], [3.516, 7.508, 11.473], [5.799, 8.831, 5.61], [4.358, 10.149, 10.722], [2.869, 7.014, 5.583], [1.872, 9.557, 12.449], [7.788, 0.97, 8.66], [6.238, 1.427, 8.449], [0.658, 9.84, 6.033], [8.364, 4.5, 9.827], [2.009, 0.063, 5.479], [0.094, 6.193, 9.977], [0.725, 9.852, 7.642], [7.904, 0.563, 10.198], [7.793, 8.166, 10.966], [3.978, 0.544, 7.266], [3.627, 3.347, 5.891], [0.073, 6.153, 11.577], [1.084, 0.478, 10.308], [5.976, 8.555, 7.203], [4.214, 4.76, 5.292], [7.401, 4.099, 7.402], [1.6, 5.784, 12.123], [10.123, 7.619, 12.122], [3.77, 1.864, 9.444], [8.478, 4.008, 11.375], [1.22, 5.873, 8.88], [8.341, 1.008, 11.718], [4.214, 4.881, 11.619], [0.944, 9.696, 9.271], [9.53, 5.029, 12.112], [4.566, 9.791, 5.128], [4.319, 6.324, 5.788], [0.587, 1.382, 12.966], [2.616, 5.718, 9.704], [7.89, 3.87, 21.061], [10.478, 2.117, 22.16], [5.227, 9.119, 22.152], [6.214, 5.218, 14.956], [10.48, 9.116, 22.157], [9.331, 0.37, 22.585], [6.481, 5.618, 20.576], [3.76, 5.619, 20.772], [2.644, 3.87, 21.064], [3.542, 7.411, 16.838], [1.882, 3.88, 18.7], [3.59, 0.293, 16.833], [10.477, 5.615, 22.159], [6.521, 3.872, 22.536], [9.892, 2.459, 17.44], [9.936, 5.405, 17.244], [1.271, 7.372, 22.526], [4.618, 5.776, 16.046], [7.626, 3.688, 18.786], [2.644, 7.37, 21.056], [8.017, 0.327, 15.171], [9.33, 3.87, 22.588], [10.406, 7.599, 18.314], [1.27, 3.865, 22.533], [7.621, 8.65, 13.853], [2.515, 0.446, 18.879], [1.013, 5.859, 18.521], [3.203, 9.058, 13.98], [2.821, 0.429, 14.701], [7.893, 7.364, 21.057], [10.404, 0.344, 15.579], [3.757, 2.122, 20.776], [7.685, 0.394, 18.868], [7.412, 2.098, 16.796], [10.41, 0.172, 18.375], [1.232, 2.112, 20.578], [6.295, 2.043, 18.494], [9.011, 5.616, 20.766], [7.772, 7.534, 18.948], [6.478, 2.128, 20.576], [7.894, 0.37, 21.058], [3.757, 9.12, 20.764], [0.994, 1.984, 14.887], [6.52, 0.371, 22.524], [1.077, 1.913, 18.491], [6.387, 9.0, 18.513], [9.331, 7.362, 22.585], [7.467, 5.82, 16.537], [9.006, 2.121, 20.771], [4.08, 7.373, 22.583], [0.176, 3.73, 15.112], [5.228, 2.121, 22.162], [4.973, 7.771, 18.11], [2.641, 0.369, 21.058], [2.432, 7.294, 18.869], [4.08, 0.368, 22.583], [2.487, 7.386, 14.686], [1.229, 9.121, 20.572], [6.521, 7.37, 22.529], [8.904, 0.641, 17.081], [8.519, 3.971, 16.961], [4.08, 3.873, 22.593], [5.229, 5.62, 22.162], [8.719, 7.268, 17.189], [6.48, 9.115, 20.569], [5.267, 0.174, 17.974], [9.79, 7.744, 15.423], [2.108, 1.837, 16.74], [1.236, 5.615, 20.579], [2.382, 9.187, 16.94], [1.271, 0.364, 22.532], [9.003, 9.117, 20.775], [4.478, 8.996, 15.756], [5.037, 9.194, 13.228], [4.659, 2.717, 17.732], [3.314, 3.933, 16.58], [2.701, 3.115, 14.501], [6.461, 7.965, 12.481], [6.292, 9.645, 15.02], [2.039, 5.866, 16.779], [4.091, 1.97, 13.859], [7.852, 3.875, 15.011], [11.162, 5.972, 14.992], [5.287, 0.973, 15.192], [6.991, 2.088, 14.69], [7.562, 8.992, 16.801], [5.37, 3.458, 14.387], [7.216, 1.179, 12.811], [1.19, 9.136, 18.541], [6.138, 6.308, 13.389], [2.894, 1.407, 11.96], [9.365, 9.458, 14.399]]}, "notes_on_the_results": {"known_limit": "Where our DFT code holds a lanthanide's 4f shell in the core, it uses pslibrary's PAW files with an added f projector. That projector was set by agreement with VASP, so a repeat in VASP isn't wholly independent. "}, "run_times": ["melt and quench of 2 cells with the learned potential PET-MAD, 64 runs (164 atoms): 2,531 to 5,647 s each on 4 vCPUs (AMD EPYC, Intel Xeon).", "r²SCAN relaxation in our DFT code, 128 runs (164 atoms): 131 to 772 s each on 16 vCPUs (AMD EPYC, Intel Xeon).", "HSE06 single point in our DFT code, 4 runs (164 atoms): 539 to 1,003 s each on 16 vCPUs (AMD EPYC, Intel Xeon)."]}